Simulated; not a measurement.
{"formula": "La6BiSb3Te2", "space_group": "C2/m", "property": "orbital make-up of the electronic states", "method": {"name": "r²SCAN+rVV10, with Löwdin's projections of the states", "program": "our DFT code", "known_error": "In our tests on 61 crystals, our DFT code and VASP agreed within 0.05 eV on a centre and 1 point on a share nine times in ten, but another choice of orbitals often changes a share by 10 to 60% of itself, and typically moves a centre by 0.1 eV, or by 0.3 for an early metal's d and 0.7 for a metal's p."}, "notes": ["Our DFT code projects the states on free atoms' orbitals, made orthogonal by Löwdin's method, and our own script averages over energy, so counts and shares are approximate.", "A shell's centre is the mean energy of the middle 80% of its filled states, over all its element's atoms, and its marks are the means around their 10% and 90% points. Its count includes its share of the bonds, so a formally empty shell has one too.", "Energies are from the Fermi level, and states are counted down to −12 eV, or −17 for La 5d, Bi 6s, Bi 6p, Sb 5s, Sb 5p, Te 5s and Te 5p. A shell may have gaps between its marks, so its centre is a mean and needn't be a level. Weight in a distant band can pull a mark far out, and the centre too.", "Densities of states are of both spins, and are converged to about 5%, except beside narrow peaks and in dips. Those at the Fermi level are averaged over about 0.1 eV, so beside a steep edge they take in its tail.", "The rest of the states lies in shells that aren't named, such as most elements' outer s, or in no orbital, as between the atoms. Most metals' empty p shells aren't projected on, so their neighbours' counts and shares take in part of that weight.", "The d shell of La is wide enough to take in part of the neighbours' states, so its weight in the filled states and at the Fermi level can be too high.", "The f shell of La is empty in the free atom, so its count is mixed in from other states, and its weight in the filled states and at the Fermi level depends much on the projection.", "These states are calculated without spin–orbit coupling, which would split Bi 6p, Sb 5p and Te 5p."], "structure": {"cell": {"a": 20.115, "b": 4.617, "c": 9.22, "beta": 103.33}, "sites": [["La", "4i", 0.1643, 0, 0.588], ["La", "4i", 0.1675, 0, 0.0779], ["La", "4i", 0.4983, 0, 0.2521], ["Bi", "2a", 0, 0, 0], ["Sb", "2c", 0, 0, 0.5], ["Sb", "4i", 0.3327, 0, 0.1674], ["Te", "4i", 0.3326, 0, 0.6655]], "relaxed_in": "r²SCAN+rVV10", "starting_structure": "a calculated one from the Alexandria database"}, "values": {"filled_shells": {"La 5d": {"electrons_per_atom": 2.0, "centre_eV": null, "lower_mark_eV": null, "upper_mark_eV": -0.7}, "La 4f": {"electrons_per_atom": 0.2, "centre_eV": -1.95, "lower_mark_eV": -4.5, "upper_mark_eV": -0.3}, "Bi 6s": {"electrons_per_atom": 1.6, "centre_eV": -10.74, "lower_mark_eV": -10.8, "upper_mark_eV": -10.5}, "Bi 6p": {"electrons_per_atom": 3.7, "centre_eV": -2.16, "lower_mark_eV": -3.2, "upper_mark_eV": -1.4}, "Sb 5s": {"electrons_per_atom": 1.5, "centre_eV": -9.19, "lower_mark_eV": -9.3, "upper_mark_eV": -9.0}, "Sb 5p": {"electrons_per_atom": 3.7, "centre_eV": -2.37, "lower_mark_eV": -3.3, "upper_mark_eV": -1.7}, "Te 5s": {"electrons_per_atom": 1.6, "centre_eV": -12.0, "lower_mark_eV": -12.1, "upper_mark_eV": -11.9}, "Te 5p": {"electrons_per_atom": 4.5, "centre_eV": -3.76, "lower_mark_eV": -4.4, "upper_mark_eV": -2.6}}, "states_at_the_fermi_level_per_eV_per_atom": 0.38, "mean_states_per_eV_per_atom_in_ranges_from_the_fermi_level": {"−1.5 to 0 eV": 0.18, "−0.3 to 0 eV": 0.31, "0 to 0.3 eV": 0.42, "0 to 1.5 eV": 1.33}, "shares_at_the_fermi_level_percent": {"La 5d": 74, "La 4f": 12, "Sb 5p": 5, "Te 5p": 3, "Bi 6p": 2, "the rest": 4}, "states_at_the_fermi_level_per_eV_per_atom_of_its_element": {"La 5d": 0.57, "La 4f": 0.089, "Bi 6s": 0.002, "Bi 6p": 0.094, "Sb 5s": 0.002, "Sb 5p": 0.075, "Te 5s": 0.002, "Te 5p": 0.058}}, "ground_state": {"method": "r²SCAN+rVV10", "program": "our DFT code", "energy_above_hull_meV_per_atom": 2, "magnetic_order": "none"}, "notes_on_the_results": {"notes": ["Part of La 5d lies far down, among the s bands, which pull its lower mark down to −7.6 eV, and can pull its centre too, which comes out at −2.76 eV, so neither is given as a value.", "Within 1.5 eV of the Fermi level the density of states, per eV and atom and averaged over about 0.1 eV, is highest (7.84) at the upper end of that range. Within 1.5 eV of the Fermi level it is lowest (0.048) at −0.90 eV."]}, "run_times": {"this_property": ["Our DFT code, r²SCAN+rVV10 single point with density of states (12 atoms, 256 k-points, 1,800-point k-mesh for the density of states): 2.8 min on 16 vCPUs (AMD EPYC)."]}}